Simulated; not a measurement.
{"formula": "Li2Pd", "space_group": "P6/mmm", "property": "vacancy", "of": {"defect": "Li vacancy", "charge": 0}, "method": {"name": "r²SCAN supercell, relaxed in a fixed cell", "program": "dft", "known_error": "In 25 pure metals the vacancy's energy was 0.3 eV from the measured one on average and up to 1.1 eV off; no alloy or metallic compound was checked, and of magnetic compounds only two oxides, whose O vacancies were 0.3 and 0.9 eV too high."}, "notes": ["It is in a supercell of 72 atoms that repeats every 10.9 Å.", "In the compound the chemical potential of Li is at most its element's, and wherever it is lower, the vacancy costs less by as much."], "caution": "Some of these results are doubtful; see the notes after them.", "structure": {"cell": {"a": 4.224, "c": 2.682}, "sites": [["Li", "2c", "1/3", "2/3", 0], ["Pd", "1b", 0, 0, 0.5]], "relaxed_in": "r²SCAN", "starting_structure": "a measured one from the Crystallography Open Database"}, "values": {"formation_energy_with_its_atom_put_in_its_element_eV": 0.2, "the_same_with_no_atom_moved_eV": 1.02, "element_as": "bcc Li (space group Im-3m)", "change_of_net_moment_muB": 0.0}, "ground_state": {"method": "r²SCAN", "program": "dft", "energy_above_hull_meV_per_atom": 0, "magnetic_order": "none"}, "notes_on_the_results": {"notes": ["Another defect let the crystal relax to a form that is 4 meV per atom lower, so the crystal may be unstable, though in a metal so small a gain may come from the sampling of k-points.", "Relaxing moves the nearest atoms: 5 Li by 0.15 to 0.76 Å inwards; 6 Pd by 0.09 Å outwards. The distances that shorten by 0.4 Å or more, to under 3.6 Å, are 3 Li–Li from 4.22 to 2.96 Å and 6 Li–Li from 3.63 to 3.06 Å.", "A learned potential (PET-OMat) finds the crystal itself ready to distort, which may be its own error, so DFT started from the undistorted crystal. Other minima weren't looked for, and one may be lower."]}, "run_times": {"this_property": ["The learned potential PET-OMat, relaxations of a supercell with a vacancy (71 atoms, 1 defect position): 19 s on 16 vCPUs (Intel Xeon).", "r²SCAN relaxation in a fixed cell, 2 runs (16 k-points): 61 s (72 atoms, 4 steps) and 66 s (71 atoms, 7 steps) on 16 vCPUs (Intel Xeon).", "r²SCAN single point, 4 runs (71 atoms): from 35 s (16 k-points, spin-polarised) to 1.8 min (144 k-points) on 16 vCPUs (Intel Xeon), summing to 3.7 min.", "r²SCAN single point, 2 runs (3 atoms): 10 s (384 k-points) and 27 s (3,456 k-points) on 4 vCPUs (Intel Xeon).", "Together these used 1.7 vCPU-hours.", "Its runs, timed or not, include those on the perfect crystal, but not any shared ones behind its element's energy."]}}